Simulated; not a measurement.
{"formula": "K2AsTe2", "space_group": "Pnma", "property": "refractive index and optical absorption", "method": {"name": "r²SCAN+rVV10 by independent particles, moved to HSE06's gap, without excitons, local fields, phonons or spin–orbit coupling", "program": "dft", "known_error": "In our tests on 54 crystals with direct gaps over 1.2 eV, it missed the refractive index measured below the gap by 3% on average, while Abbe numbers were about a quarter too high, and absorption near the edge was often only half the measured."}, "notes": ["Local fields, which are strong in a molecule or a molecular ion, would lower the index most along its bonds, and can halve the birefringence. If p, d or f levels of Te form a band edge, spin–orbit coupling mixes them, which can brighten a weak or forbidden transition, though not one that parity forbids, and can shrink the spread between polarisations.", "The onsets share the error of HSE06's gap. In our tests on 150 semiconductors to which it gave 1 to 4 eV, HSE06 missed the measured gap by 0.3 eV on average, and was up to about 1 eV too narrow in ionic ones.", "Coordinates of k are in the reciprocal axes of the conventional cell.", "The remaining notes are on the crystal's structure and ground state.", "The gap in r²SCAN+rVV10 is typically 20 to 30% too narrow, by our tests."], "caution": "Some of these results are doubtful; see the notes after them.", "values": {"refractive_index_at_long_wavelengths": 2.4, "electronic_permittivity": 5.76, "refractive_index_at_589_nm": 2.73, "refractive_index_at_589_nm_by_polarisation": {"along a": 2.44, "along b": 3.14, "along c": 2.58}, "birefringence_at_long_wavelengths": 0.507, "birefringence_at_589_nm": 0.692, "abbe_number": null, "onset_of_direct_absorption_at_1_per_μm_eV": 1.78, "onset_above_band_gap_eV": 0.1, "onset_of_direct_absorption_at_10_per_μm_eV": 2.72, "direct_absorption_at_589_nm_per_μm": 5.7, "efficiency_of_an_ideal_solar_cell_0.5_μm_thick_by_direct_absorption_percent": 25.2}, "structure": {"cell": {"a": 19.789, "b": 8.268, "c": 9.015}, "sites": [["K", "4c", 0.0431, 0.25, 0.0812], ["K", "4c", 0.1889, 0.25, 0.5008], ["K", "4c", 0.2153, 0.25, 0.8981], ["K", "4c", 0.4426, 0.25, 0.9249], ["As", "4c", 0.3483, 0.25, 0.312], ["As", "4c", 0.387, 0.25, 0.575], ["Te", "8d", 0.0807, 0.0043, 0.7399], ["Te", "8d", 0.1797, 0.5071, 0.1855]], "relaxed_in": "r²SCAN+rVV10", "starting_structure": "a measured one from the Crystallography Open Database"}, "ground_state": {"method": "r²SCAN+rVV10", "program": "dft", "energy_above_hull_meV_per_atom": 0, "magnetic_order": "none"}, "notes_on_the_results": {"notes": ["Every transition is moved up by 0.45 eV, which makes the least direct gap 1.78 eV, as in HSE06. The band gap in HSE06 is 1.68 eV, and without phonons nothing is absorbed between the two.", "The transition across r²SCAN+rVV10's least direct gap, at a point near k = (0, 0, 0.22), is weak: its Kane energy 2|p|²/m is 0.73 eV, as a mean over polarisations (0.00 along a, 2.2 along b and 0.00 along c). That is summed over the 2 transitions within about 0.03 eV of the lowest. The first transition at that point whose mean Kane energy is 1 eV or more lies 0.54 eV higher.", "Some polarisation reaches 1 per μm at 1.78 eV, and at 1.95 eV all of them do, a spread of 0.17 eV. By axis, it is first reached at 1.95 eV along a, 1.78 eV along b and 1.95 eV along c.", "Up to 9 eV, the mean ε₂, smoothed by 0.1 eV, has peaks of 6.1 at 3.6 eV, 5.5 at 4.5 eV and 7.8 at 6.4 eV.", "Light of 589 nm lies above the direct gap, so the index there is the real part of a complex one, which we haven't tested and which can change fast with the wavelength. The mean index rises by 0.0106 from 656 to 486 nm, for an Abbe number of 163.1, which doesn't count, since the crystal absorbs at or near those wavelengths.", "Sunlight (AM1.5G) offers 23.1 mA/cm² above the band gap of 1.68 eV, of which a film 500 nm thick on a mirror, with no reflection at its front, absorbs 19.9 by direct transitions. With only the radiative loss of a perfect absorber with that gap, a film's efficiency would be 25.2%.", "Spin–orbit coupling, which is left out, narrows the least direct gap by 0.10 eV, and may move the onsets by as much."]}, "run_times": {"this_property": ["HSE06 single point with band energies (40 atoms, 4 k-points, bands at 7 k-points): 2.6 min on 32 vCPUs (Intel Xeon).", "r²SCAN+rVV10 single point with independent-particle optics (40 atoms, 18 k-points, 507 bands, k·p interpolation between the k-points): 94 s on 16 vCPUs (AMD EPYC).", "r²SCAN+rVV10 single point with independent-particle optics (40 atoms, 18 k-points, 1 k-point for the optics, 67 empty bands): 3.8 min on 16 vCPUs (Intel Xeon).", "Together these used 2.8 vCPU-hours."]}}